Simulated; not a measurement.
{"formula": "CaSbO3", "space_group": "R3", "property": "surface energy and band edges", "of": {"face": "(2 -1 -1 3)", "terminations": ["Sb, with 2 O at 0.73 Å beneath it as cut", "Sb, with O at 0.73 Å beneath it as cut"]}, "method": {"name": "r²SCAN on a slab", "program": "dft"}, "notes": ["The cut breaks 10.6 Sb–O (1.98 to 2.35 Å) and 7.1 Ca–O (2.22 to 2.48 Å) bonds per nm², for the two new faces together.", "The slab's two sides differ, so its energy and stress are their means, and any pair of numbers is in the order of the terminations.", "The slab is bare and stoichiometric. A learned potential (PET-OMat) chose its cut.", "The values leave out spin–orbit coupling.", "The remaining notes are on the crystal's structure and ground state.", "The gap in r²SCAN is typically 20 to 30% too narrow, by our tests."], "caution": "Some of these results are doubtful; see the notes after them.", "structure": {"cell": {"a": 5.702, "c": 14.846}, "sites": [["Ca", "3a", 0, 0, 0], ["Ca", "3a", 0, 0, 0.2727], ["Sb", "3a", 0, 0, 0.4851], ["Sb", "3a", 0, 0, 0.784], ["O", "9b", 0.0703, 0.7327, 0.5519], ["O", "9b", 0.0801, 0.3774, 0.069]], "relaxed_in": "r²SCAN", "starting_structure": "a calculated one from the Open Quantum Materials Database", "slab": {"atoms": 80, "thickness_A": 19.8, "surface_cell": {"a": 5.94, "b": 9.88, "gamma": 73.9}}}, "values": {"mean_surface_energy_J_per_m2": null, "ionisation_energy_eV": null, "electron_affinity_eV": null}, "ground_state": {"method": "r²SCAN", "program": "dft", "energy_above_hull_meV_per_atom": 136, "magnetic_order": "none"}, "notes_on_the_results": {"notes": ["As cut, the slab has an electric field inside, from a polar cut or from charge that passes between its sides, and it wasn't relaxed. Another termination of this face needn't have one. Such a field tilts a slab's levels, and makes its energy depend on its thickness. So its figures are unreliable, and none is given as a value."], "on_the_method": {"known_error": "None applies, since it gives no value."}}, "run_times": {"this_property": ["The learned potential PET-OMat, first guess at the structure, which DFT may not use (10 atoms): 18 s on 4 vCPUs (Intel Xeon).", "The learned potential PET-OMat, screening and relaxations of candidate slabs, 5 runs (at most 128 atoms): from 68 s (1 face) to 8.5 min (13 faces) on 16 vCPUs, summing to 17 min.", "r²SCAN single point, 21 runs: from 14 s (20 atoms, 72 k-points) to 16 min (120 atoms, 40 k-points, cell with vacuum) on 16 vCPUs, summing to 49 min.", "r²SCAN single point, 6 runs: from 10 s (10 atoms, 80 k-points) to 26 s (30 atoms, 16 k-points, cell with vacuum) on 4 vCPUs (Intel Xeon), summing to 89 s.", "r²SCAN relaxation in a fixed cell, 3 runs (cell with vacuum): from 16 s (30 atoms, 9 k-points, 6 steps) to 43 s (50 atoms, 49 k-points, 10 steps) on 16 vCPUs, summing to 92 s.", "HSE06 single point with band energies (10 atoms, 4×4×4 k-mesh, bands at 1 k-point): 16 s on 16 vCPUs (AMD EPYC).", "r²SCAN single point with band energies (10 atoms, 4×4×4 k-mesh, bands at 1 k-point): 6 s on 4 vCPUs (Intel Xeon).", "HSE06 single point (30 atoms, 16 k-points, cell with vacuum): 80 s on 16 vCPUs (Intel Xeon).", "Together these used 19 vCPU-hours.", "These runs were for 6 cuts of its faces together."]}}